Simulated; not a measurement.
{"formula": "RbGdBeSe3", "space_group": "Cmcm", "property": "altermagnetism and spin splitting", "method": {"name": "r²SCAN+rVV10", "program": "dft", "known_error": "Its classing of a given order agreed with a second analysis for all 137 antiferromagnets in our tests, so it is as sure as the calculated order and structure."}, "notes": ["The remaining notes are on the crystal's structure and ground state.", "The gap in r²SCAN+rVV10 is typically 20 to 30% too narrow, by our tests.", "r²SCAN+rVV10 can choose the wrong magnetic order, or give one to a crystal that really has none."], "values": {"is_altermagnet": false, "largest_spin_moment_within_a_sphere_μB": 6.97, "best_other_order_less_best_altermagnet_meV_per_magnetic_atom": -1.1}, "structure": {"cell": {"a": 4.051, "b": 14.943, "c": 10.888}, "sites": [["Rb", "4c", 0, 0.2616, 0.25], ["Gd", "4a", 0, 0, 0], ["Be", "4c", 0, 0.5428, 0.25], ["Se", "4c", 0, 0.9478, 0.25], ["Se", "8f", 0, 0.3773, 0.5779]], "relaxed_in": "r²SCAN+rVV10", "starting_structure": "a calculated one from the Open Quantum Materials Database"}, "ground_state": {"method": "r²SCAN+rVV10", "program": "dft", "energy_above_hull_meV_per_atom": 44, "magnetic_order": "antiferromagnetic"}, "notes_on_the_results": {"notes": ["In the calculated order, spins are opposed in all of the Gd–Gd pairs at 4.05 Å and in all at 5.44 Å. The real crystal's pattern can be another.", "It isn't an altermagnet, since a translation takes one spin's atoms to the other's, which makes the two spins' bands the same at every k-point. Of the orders that were searched, the best altermagnet lies 1.1 meV per Gd higher. That compares the best order of each sort on the structure and k-points of the search's rougher runs, and so leaves out what each gains by relaxing."]}}